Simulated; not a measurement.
{"formula": "Sc3InO2", "space_group": "Pmmn", "property": "relaxed structure and formation energy", "method": {"name": "r²SCAN", "program": "dft", "known_error": "On oxides and halides in our tests, it missed measured formation enthalpies by 0.07 eV per atom and volumes by 1% on average. Its competing phases and elements may have used one too. Put on one zero, their energies agreed within 0.13 meV per atom in nine of ten, but about one magnetic run in fifty ended in another state."}, "notes": ["A learned potential took the relaxation's first steps, and DFT finished it. No distortion of lower symmetry was looked for, except any that an order of spins or orbitals brings, so the crystal may be unstable against one.", "The hull is built from a list of measured and predicted phases of these elements, in the same method. Most of those were relaxed by a learned potential and then loosely by DFT, which in a few left the potential's cell as it was.", "In our tests the cohesive energies of 22 transition metals missed by 0.4 eV per atom on average, and a compound carries its elements' errors in proportion.", "The states at the Fermi level are averaged over about 0.1 eV.", "A label such as Sc1 counts that element's sites, in the structure's order.", "The formation energy is relative to hcp Sc (ferromagnetic in r²SCAN, unlike the real metal; the moments lower that metal by about 40 meV per Sc atom), tetragonal In and O₂ molecules.", "Our list of phases has no other structure of this formula, so none was compared."], "values": {"formation_energy_eV_per_atom": -2.297, "energy_above_hull_meV_per_atom": 74, "cohesive_energy_eV_per_atom": 5.66, "band_gap_eV": 0.0, "states_at_fermi_level_per_eV_per_atom": 0.32, "unenhanced_sommerfeld_coefficient_mJ_per_K2_per_mol_of_atoms": 0.76, "density_g_per_cm3": 4.34, "volume_Å3_per_atom": 17.98, "magnetic_order": "none", "dimensions_of_bonding": 3, "is_polar": false, "nearest_neighbours_Å": {"Sc–O": 2.02, "Sc–In": 3.05}, "neighbours": {"Sc1": "2 O at 2.02 Å (157° apart), 4 In (2 at 3.05 and 2 at 3.72 Å) and 8 Sc (4 at 3.39, 2 at 3.42 and 2 at 3.51 Å)", "Sc2": "3 O at 2.07 Å, 3 In (2 at 3.11 and 1 at 3.69 Å) and 9 Sc at 3.19 to 3.65 Å", "In": "10 Sc (6 at 3.05 to 3.11 and 4 at 3.69 to 3.72 Å) and 2 In at 3.51 Å", "O": "4 Sc (1 at 2.02 and 3 at 2.07 Å) [OSc₄ tetrahedron, angles 101 to 116°]"}, "lowest_mixture_of_other_formulas": [{"formula": "Sc2O3", "space_group": "Ia-3", "share_of_atoms": 0.417, "formation_energy_eV_per_atom": -3.857, "structure_is_from": "the Materials Project"}, {"formula": "Sc3InO", "space_group": "Pm-3m", "share_of_atoms": 0.417, "formation_energy_eV_per_atom": -1.612, "structure_is_from": "OQMD"}, {"formula": "ScIn", "space_group": "P4/mmm", "share_of_atoms": 0.167, "formation_energy_eV_per_atom": -0.556, "structure_is_from": "the Materials Project"}], "energy_above_that_mixture_meV_per_atom": 74}, "structure": {"origin_choice": 2, "cell": {"a": 3.508, "b": 10.63, "c": 5.785}, "sites": [["Sc", "2a", 0.25, 0.25, 0.1911], ["Sc", "4e", 0.25, 0.0222, 0.7734], ["In", "2b", 0.25, 0.75, 0.3769], ["O", "4e", 0.25, 0.0641, 0.1231]], "relaxed_in": "r²SCAN", "before_relaxation": {"source": "a calculated one from the Alexandria database", "space_group": "Pmmn", "origin_choice": 2, "cell": {"a": 3.532, "b": 10.729, "c": 5.789}, "sites": [["Sc", "2a", 0.25, 0.25, 0.1912], ["Sc", "4e", 0.25, 0.0215, 0.7722], ["In", "2b", 0.25, 0.75, 0.3738], ["O", "4e", 0.25, 0.0646, 0.124]]}}, "notes_on_the_results": {"notes": ["Through its 2 O, Sc1 shares corners with 6 Sc (Sc–O–Sc 112 to 114°). Through its 3 O, Sc2 shares edges with 2 Sc, and corners with 5 Sc (Sc–O–Sc 112 to 116°). That count leaves out In.", "No lower state came from starting with parallel or opposed spins."]}, "run_times": {"relaxation_and_ground_state": ["The learned potential PET-MAD, first guess at the structure, which DFT may not use (12 atoms): 9 s on 4 vCPUs (AMD EPYC).", "r²SCAN single point, 14 runs: from 9 s (12 atoms, 192 k-points, light settings) to 86 s (24 atoms, 96 k-points, spin-polarised, light settings) on 4 vCPUs, summing to 6.8 min.", "r²SCAN relaxation (12 atoms, 192 k-points, 6 steps): 7 s on 16 vCPUs (AMD EPYC 9R45).", "r²SCAN single point with band energies (12 atoms, 216 k-points, bands at 210 k-points): 17 s on 16 vCPUs (AMD EPYC).", "Together these used 34 vCPU-minutes."]}}